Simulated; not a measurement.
{"formula": "Mn2CuAl", "space_group": "P4mm", "property": "orbital make-up of the electronic states", "method": {"name": "r²SCAN, with Löwdin's projections of the states", "program": "our DFT code", "known_error": "In our tests on 61 crystals, our DFT code and VASP agreed within 0.05 eV on a centre and 1 point on a share nine times in ten, but another choice of orbitals often changes a share by 10 to 60% of itself, and typically moves a centre by 0.1 eV, or by 0.3 for an early metal's d and 0.7 for a metal's p."}, "notes": ["Our DFT code projects the states on free atoms' orbitals, made orthogonal by Löwdin's method, and our own script averages over energy, so counts and shares are approximate.", "A shell's centre is the mean energy of the middle 80% of its filled states, over all its element's atoms, and its marks are the means around their 10% and 90% points. Its count includes its share of the bonds, so a formally empty shell has one too.", "Energies are from the Fermi level, and states are counted down to −12 eV, or −17 for Al 3p. A shell may have gaps between its marks, so its centre is a mean and needn't be a level. Weight in a distant band can pull a mark far out, and the centre too.", "Densities of states are of both spins, and are converged to about 5%, except beside narrow peaks and in dips. Those at the Fermi level are averaged over about 0.1 eV, so beside a steep edge they take in its tail.", "The rest of the states lies in shells that aren't named, such as most elements' outer s, or in no orbital, as between the atoms. Most metals' empty p shells aren't projected on, so their neighbours' counts and shares take in part of that weight.", "The remaining notes are on the crystal's structure and ground state.", "r²SCAN can give a metal moments that are too large, or that the real one lacks, and can choose the wrong order.", "r²SCAN's large moments on Mn made several metals' volumes over 5% too large in our tests."], "values": {"filled_shells": {"Mn 3d": {"electrons_per_atom": 5.7, "centre_eV": -3.13, "lower_mark_eV": -4.7, "upper_mark_eV": -1.0}, "Cu 3d": {"electrons_per_atom": 9.7, "centre_eV": -3.74, "lower_mark_eV": -4.9, "upper_mark_eV": -2.5}, "Al 3p": {"electrons_per_atom": 2.7, "centre_eV": -3.92, "lower_mark_eV": -7.6, "upper_mark_eV": -0.9}}, "states_at_the_fermi_level_per_eV_per_atom": 0.41, "mean_states_per_eV_per_atom_in_ranges_from_the_fermi_level": {"−1.5 to 0 eV": 0.5, "−0.3 to 0 eV": 0.54, "0 to 0.3 eV": 0.38, "0 to 1.5 eV": 0.67}, "shares_at_the_fermi_level_percent": {"Mn 3d": 62, "Al 3p": 12, "Cu 3d": 4, "the rest": 23}, "states_at_the_fermi_level_per_eV_per_atom_of_its_element": {"Mn 3d": 0.5, "Cu 3d": 0.068, "Al 3p": 0.19}}, "structure": {"cell": {"a": 2.991, "c": 6.017}, "sites": [["Mn", "1a", 0, 0, 0], ["Mn", "1b", 0.5, 0.5, 0.2436], ["Cu", "1a", 0, 0, 0.4899], ["Al", "1b", 0.5, 0.5, 0.7299]], "relaxed_in": "r²SCAN", "starting_structure": "a calculated one from the Alexandria database"}, "ground_state": {"method": "r²SCAN", "program": "our DFT code", "energy_above_hull_meV_per_atom": 67, "magnetic_order": "ferrimagnetic"}, "notes_on_the_results": {"notes": ["Within 1.5 eV of the Fermi level the density of states, per eV and atom and averaged over about 0.1 eV, is highest (0.97) at the upper end of that range. Within 1.5 eV of the Fermi level it is lowest (0.37) at +0.10 eV."]}, "run_times": {"this_property": ["Our DFT code, r²SCAN single point with density of states (4 atoms, 864 k-points, 5,324-point k-mesh for the density of states, spin-polarised): 2.6 min on 4 vCPUs (Intel Xeon)."]}}